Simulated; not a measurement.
{"formula": "Mg8Pd2Zn", "space_group": "Cm", "property": "relaxed structure and formation energy", "method": {"name": "r²SCAN", "program": "dft", "known_error": "On alloys and other crystals with few anions or none in our tests, it missed measured formation enthalpies by 0.05 eV per atom and volumes by 1.5% on average. Its competing phases and elements may have used any of our builds. Put on one zero, their energies agreed within 0.13 meV per atom in nine of ten, but about one magnetic run in fifty ended in another state."}, "notes": ["The hull is built from a list of measured and predicted phases of these elements, in the same method. Most of those were relaxed by a learned potential and then loosely by DFT, which in a few left the potential's cell as it was.", "In our tests the cohesive energies of 22 transition metals missed by 0.4 eV per atom on average, and a compound carries its elements' errors in proportion.", "The states at the Fermi level are averaged over about 0.1 eV.", "A label such as Mg1 counts that element's sites, in the structure's order.", "The formation energy is relative to hcp Mg, fcc Pd (ferromagnetic in r²SCAN, unlike the real metal; the moments lower that metal by about 10 meV per Pd atom) and hcp Zn.", "Our list of phases has no other structure of this formula, so none was compared."], "values": {"formation_energy_eV_per_atom": -0.3, "energy_above_hull_meV_per_atom": 37, "cohesive_energy_eV_per_atom": 2.42, "band_gap_eV": 0.0, "states_at_fermi_level_per_eV_per_atom": 0.33, "unenhanced_sommerfeld_coefficient_mJ_per_K2_per_mol_of_atoms": 0.77, "density_g_per_cm3": 3.75, "volume_Å3_per_atom": 19.04, "magnetic_order": "none", "dimensions_of_bonding": 3, "is_polar": true, "nearest_neighbours_Å": {"Mg–Pd": 2.67, "Mg–Zn": 2.74}, "neighbours": {"Mg1": "3 Pd (2 at 2.78 and 1 at 3.37 Å), 1 Zn at 2.78 Å and 8 Mg at 2.96 to 3.37 Å", "Mg2": "3 Pd (1 at 2.71 and 2 at 2.84 Å), 8 Mg at 2.99 to 3.37 Å and 1 Zn at 3.37 Å", "Mg3": "1 Pd at 2.71 Å, 2 Zn at 2.99 Å and 8 Mg at 3.01 to 3.21 Å", "Mg4": "2 Pd at 2.69 and 2.71 Å, 2 Zn at 2.91 Å and 8 Mg at 3.02 to 3.32 Å", "Mg5": "1 Pd at 2.67 Å, 2 Zn at 2.77 Å and 6 Mg at 2.99 to 3.06 Å", "Mg6": "3 Pd (1 at 2.71 and 2 at 2.76 Å) and 6 Mg at 2.93 to 3.06 Å", "Mg7": "3 Pd (1 at 2.69 and 2 at 2.90 Å), 1 Zn at 2.74 Å and 8 Mg at 2.93 to 3.32 Å", "Mg8": "1 Zn at 2.77 Å, 2 Pd at 2.93 Å and 8 Mg at 2.95 to 3.20 Å", "Pd1": "10 Mg (9 at 2.69 to 2.93 and 1 at 3.37 Å)", "Pd2": "8 Mg at 2.67 to 2.84 Å [distorted cube]", "Zn": "10 Mg (9 at 2.74 to 2.99 and 1 at 3.37 Å)"}, "lowest_mixture_of_other_formulas": [{"formula": "Mg4PdZn", "space_group": "I422", "share_of_atoms": 0.545, "formation_energy_eV_per_atom": -0.331, "structure_is_from": "Alexandria"}, {"formula": "Mg26Pd7", "space_group": "Fm-3", "share_of_atoms": 0.429, "formation_energy_eV_per_atom": -0.366, "structure_is_by_analogy": true}, {"formula": "Mg", "share_of_atoms": 0.026}], "energy_above_that_mixture_meV_per_atom": 37}, "structure": {"cell": {"a": 15.204, "b": 4.574, "c": 6.514, "beta": 112.36}, "sites": [["Mg", "2a", 0, 0, 0], ["Mg", "2a", 0.0436, 0, 0.5474], ["Mg", "2a", 0.204, 0, 0.04], ["Mg", "2a", 0.3544, 0, 0.8415], ["Mg", "2a", 0.4118, 0, 0.3464], ["Mg", "2a", 0.6223, 0, 0.2236], ["Mg", "2a", 0.6833, 0, 0.7077], ["Mg", "2a", 0.8315, 0, 0.5196], ["Pd", "2a", 0.2028, 0, 0.4546], ["Pd", "2a", 0.5205, 0, 0.7797], ["Zn", "2a", 0.8378, 0, 0.1]], "relaxed_in": "r²SCAN", "before_relaxation": {"source": "a calculated one from the Alexandria database", "space_group": "P1", "cell": {"a": 4.568, "b": 6.655, "c": 7.957, "alpha": 111.74, "beta": 106.27, "gamma": 90.56}, "sites": [["Mg", "1a", 0, 0, 0], ["Mg", "1a", 0.0428, 0.5517, 0.0912], ["Mg", "1a", 0.2118, 0.0296, 0.4279], ["Mg", "1a", 0.358, 0.8388, 0.7177], ["Mg", "1a", 0.4224, 0.319, 0.8511], ["Mg", "1a", 0.6318, 0.1945, 0.2652], ["Mg", "1a", 0.6871, 0.7038, 0.3794], ["Mg", "1a", 0.8395, 0.5069, 0.6854], ["Pd", "1a", 0.5201, 0.7629, 0.0416], ["Pd", "1a", 0.838, 0.0931, 0.6803], ["Zn", "1a", 0.204, 0.4431, 0.4116]]}}, "notes_on_the_results": {"notes": ["DFT reaches this structure both by itself and after a learned potential has taken the relaxation's first steps. No distortion of lower symmetry was looked for, except any that an order of spins or orbitals brings, so the crystal may be unstable against one.", "The crystal's relaxation began in space group P1 with 11 atoms in the primitive cell, and ended within 0.03 Å of the higher symmetry of space group Cm.", "No moments survive from a start with parallel spins."]}, "run_times": {"relaxation_and_ground_state": ["The learned potential PET-MAD, first guess at the structure, which DFT may not use (11 atoms): 17 s on 4 vCPUs (AMD EPYC).", "r²SCAN single point, 2 runs (11 atoms, spin-polarised): 24 s (45 k-points) and 28 s (48 k-points) on 4 vCPUs (AMD EPYC).", "r²SCAN single point, 2 runs (11 atoms, 200 k-points, light settings): 13 s and 17 s (spin-polarised) on 16 vCPUs (AMD EPYC).", "r²SCAN relaxation, 3 runs (11 atoms): from 8 s (80 k-points, 4 steps) to 31 s (432 k-points, 4 steps) on 16 vCPUs (AMD EPYC), summing to 63 s.", "r²SCAN single point with band energies (11 atoms, 240 k-points, bands at 538 k-points): 31 s on 16 vCPUs (AMD EPYC).", "Together these used 38 vCPU-minutes."]}}